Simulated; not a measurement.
{"formula": "SiC", "space_group": "P6_3mc", "property": "point defect", "of": {"defect": "interstitial O"}, "method": {"name": "HSE06 supercell at one k-point, with the atoms relaxed from where r²SCAN left them after a search in PBEsol, and corrected for its size, with r²SCAN's changes of energy in a larger supercell of 184 atoms", "program": "VASP 6.6.1, with our DFT code for the band gap and the permittivities, and pydefect 0.10.1 for the correction", "known_error": "This sort of defect wasn't checked systematically, but donors' levels deeper than 0.1 eV were 0.3 eV from measured ones on average, and anion vacancies' 0.5 eV; those tests had no larger supercell and no relaxation in the hybrid. This method failed a later check on impurities of many sorts, though it would have passed without the cases in Ge. It missed 11 of 52 measured levels, and we allowed at most a fifth. With each missed one put at a band edge, it was off by 17% of the gap on average, and a guess of mid-gap by 24%. That leaves out 54 more, which it hadn't settled or hadn't been run for. Of the 33 in hosts other than Ge it missed 2, and was off by 9%, against that guess's 24%."}, "notes": ["Charges from 0 to −2 were calculated, in a supercell of 96 atoms whose images lie 10.1 Å apart. There, at one mean-value k-point, away from Γ, VASP relaxed 21 defect structures with PBEsol, and then, with r²SCAN, the best at each charge that the defect held. A relaxation stops, often at its first step in the second functional, once it is predicted to gain under 4 meV more in the first or 8 meV in the second, and that gain is counted. One that runs out of steps may have up to 50 meV left. The size correction (after Kumagai and Oba) uses a static permittivity of 9.8 to 10.4 by axis.", "Only its likeliest places were calculated, so a lower one may have been missed. Only the nearest neighbours are listed, so longer bonds may be left out.", "The remaining notes are on the crystal's structure and ground state.", "A crystal with this formula and space group has been made, but this one began from another, predicted structure, and needn't have the same arrangement of atoms.", "The gap in r²SCAN is typically 20 to 30% too narrow, by our tests."], "caution": "Some of these results are doubtful; see the notes after them.", "values": {"host_band_gap_eV": 3.14, "stable_charges": [0, -2], "further_charges_may_be_stable": true, "transition_levels": [{"charges": "0/-2", "above_valence_band_eV": 2.49, "below_conduction_band_eV": 0.65}]}, "structure": {"cell": {"a": 3.078, "c": 10.076}, "sites": [["Si", "2a", 0, 0, 0], ["Si", "2b", "1/3", "2/3", 0.2501], ["C", "2a", 0, 0, 0.1874], ["C", "2b", "1/3", "2/3", 0.4381]], "relaxed_in": "r²SCAN", "starting_structure": "a calculated one from the Alexandria database"}, "ground_state": {"method": "r²SCAN", "program": "our DFT code", "energy_above_hull_meV_per_atom": 0, "magnetic_order": "none"}, "notes_on_the_results": {"notes": ["VASP then relaxed the perfect cell and four of the defect's structures in HSE06, on the same lattice. The perfect cell's atoms hardly moved. The valence-band top is the perfect cell's highest level, moved by r²SCAN's step from its k-point to the true top, and the gap of 3.1 eV is HSE06's by our DFT code.", "With r²SCAN, VASP also relaxed the states that are stable or nearly so in a larger supercell, of 184 atoms whose images lie 13.0 Å apart, and corrected them likewise. That changed their energies by −0.03 eV at 0, −0.08 eV at −1 and −0.04 eV at −2. HSE06 wasn't run in that cell, and its energies at those charges are given the same changes.", "As the Fermi level rises through the gap, the defect's charge goes from 0 to −2. (0/−2) lies 2.49 eV above the valence-band top and 0.65 eV below the conduction-band bottom. It takes more than one electron at once (negative U), and there the charge −1 lies 0.93 eV higher. No positive state was found to be stable in the gap.", "Counting from the valence-band top, the study from r²SCAN's energies, in the same gap, has (0/−2) at 2.49 eV.", "At a charge of −2, it has 4 Si at 1.79 Å. At a charge of 0, it has 1 C at 1.41 Å and 1 Si at 1.59 Å.", "The defect's own relaxation in HSE06 gained 0.00 eV at 0, 0.01 eV at −1 and 0.00 eV at −2.", "No run was made at a positive charge, since the search stops where PBEsol shows no level of the defect's own for more holes, so such a state isn't ruled out.", "HSE06 often makes so wide a gap too narrow, by a few tenths of an eV or, in the widest, by over 2 eV, so levels may lie further from one edge or both than is given, and one just inside the true gap may be missed.", "The functionals r²SCAN, HSE06 and DD-RSH-CAM agree that this defect can turn negative (an acceptor level), and that it is stable at a charge of 0 and −2. A level counts here however deep it is, and needn't dope the crystal. Further charges may be stable in each. The one level that can be compared is (0/−2): r²SCAN, HSE06 and DD-RSH-CAM put it 79%, 79% and 79% of the way up their gaps, and differ by under 1% of the gap. These results aren't independent: each hybrid starts from r²SCAN's structures and spins and tries no other charge, and r²SCAN takes HSE06's band edges.", "Across a series of dopants between the atoms in this crystal, r²SCAN, HSE06 and DD-RSH-CAM mostly agree on the trend of the levels that all three give as values. Among 19 dopants, 210 pairs of those levels have the same charges and lie at least 5% of the gap apart in some functional, and all three put 181 of these pairs in the same order. That leaves out any level that one of them doesn't settle, on which they may agree less. On whether a dopant can turn positive, negative, both or neither anywhere in the gap, they agree for 19 of the 19 whose stable charges all three give."]}, "run_times": {"this_property": ["Our DFT code, r²SCAN single point (8 atoms, 192 k-points): 10 s on 4 vCPUs (Intel Xeon).", "Our DFT code, HSE06 single point with band energies (8 atoms, 192 k-points, bands at 2 k-points): 10 s on 16 vCPUs (Intel Xeon).", "Our DFT code, r²SCAN single point with band energies (8 atoms, 300 k-points, bands at 4 k-points): 7 s on 4 vCPUs (Intel Xeon).", "Our DFT code, r²SCAN DFPT Γ-point phonons, permittivity and Born charges with their ground state (8 atoms, 192 k-points, further k-points of its own for the field's response): 13 s on 16 vCPUs (Intel Xeon).", "pydefect, finite-size charge corrections, 22 runs: 2 to 4 s each on 4 vCPUs (AMD EPYC), summing to 59 s.", "Its runs, timed or not, include those on the perfect crystal, and the semilocal search for the defect's structures."]}}